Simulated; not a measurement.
{"formula": "Ag3AuS2", "space_group": "I4_132", "property": "lattice thermal conductivity", "of": {"temperature_K": 600}, "method": {"name": "the phonons' Boltzmann equation with three-phonon, four-phonon and isotope scattering, and wave-like tunnelling between branches, on forces from r²SCAN", "program": "The DFT code, phono3py 4.13 and FourPhonon 1.3, with our own scripts for the force constants", "known_error": "In our tests near 300 K, some in PBEsol, crystals that were too anharmonic for this method or had imaginary modes came out at 0.3 to 4 times the measured value."}, "notes": ["Ag and Au are ordered here on sites with like surroundings, over which a real sample may mix them at random. The conductivity is the ordered model's. Scattering by disorder is left out, so the disordered alloy's may be several times lower, above all where it mixes unlike masses.", "Wavevectors q are in the reciprocal axes of the conventional cell.", "The values leave out spin–orbit coupling.", "The remaining notes are on the crystal's structure and ground state.", "r²SCAN puts Cu's and Ag's filled d levels too high, so such a compound's gap is typically 0.6 to 1.1 eV too narrow, and can close."], "caution": "Some of these results are doubtful; see the notes after them.", "structure": {"cell": {"a": 9.775}, "sites": [["Ag", "24f", 0.3842, 0, 0.25], ["Au", "8a", 0.125, 0.125, 0.125], ["S", "16e", 0.2639, 0.2639, 0.2639]], "relaxed_in": "r²SCAN", "starting_structure": "a calculated one from the Open Quantum Materials Database"}, "values": {"conductivity_W_per_m_K": null}, "ground_state": {"method": "r²SCAN", "program": "dft", "energy_above_hull_meV_per_atom": 6, "magnetic_order": "none"}, "notes_on_the_results": {"notes": ["The conductivity isn't settled, since in displacements as large as thermal motion's at 600 K the cubic forces are 42.9% of the harmonic ones, and we trust force constants of the lattice at rest only up to 30%. The fitted force constants give no imaginary phonon.", "Its phonons' widths are on average 44.8% of their frequencies, counting none as over 100%, where we trust this perturbation theory only up to 8%. Without four-phonon scattering, whose calculated rates are unsure once they are so high, the mean width would be 24.2%. The solution itself came to 0.30 W/(m K), as a mean over directions. That and the figures below may be far off, and count as no values. In our tests, crystals that were too anharmonic mostly came out at 0.4 to 0.9 times their measured conductivities, but CuI at 4 times. The force constants were fitted to the forces in 46 randomly displaced supercells, with Born charges found by perturbation theory with r²SCAN.", "The heat capacity is 2.11 MJ/(m³ K). In displacements as large as classical thermal motion's, the cubic forces are 43% of the harmonic ones. The strongest bonds set that figure, which says little of a loosely held atom. Over all the modes, most of which carry little heat, the phonons' widths are on average 44.8% of their frequencies, and would be 24.2% without four-phonon scattering. Four-phonon collisions make 36% of the scattering of those that carry the heat.", "Half of the heat is carried by phonons below 22 cm⁻¹, and nine tenths below 195, in a spectrum that reaches 317 and whose widest gap runs from 239 to 291. Half is carried by free paths of over 0.86 nm, in modes that hold 1.2% of the heat capacity. Half is carried by phonons that are faster than 1.1 km/s, and half by those that live longer than 0.82 ps. These medians follow whichever modes still carry the heat, so more scattering can raise them.", "By frequency, in steps of 25 cm⁻¹ from zero, the shares of the heat are 54, 11, 5, 2, 2, 1, 9, 7 and 4%, with 5% above 225. By branch, counted from the lowest at each wavevector, the first 6 carry 21, 20, 17, 1, 0 and 0%, and the other 66 together 40%.", "These are the 8 modes with the largest shares of the heat on this mesh of 343 wavevectors, each with its number of equivalent wavevectors, its frequency, speed and lifetime, and their joint share: branch 3 at q = (1/7, 1/7, 0), ×12, 21 cm⁻¹, 2.9 km/s, 2.0 ps, 15.9%; branch 2 at q = (1/7, 1/7, 0), ×12, 10 cm⁻¹, 1.4 km/s, 4.0 ps, 6.9%; branch 1 at q = (1/7, 1/7, 0), ×12, 7 cm⁻¹, 1.0 km/s, 6.2 ps, 6.3%; branch 2 at q = (2/7, 1/7, 1/7), ×24, 15 cm⁻¹, 1.3 km/s, 1.6 ps, 3.6%; branch 1 at q = (2/7, 1/7, 1/7), ×24, 14 cm⁻¹, 1.1 km/s, 1.9 ps, 3.5%; branch 1 at q = (3/7, 2/7, 1/7), ×48, 20 cm⁻¹, 1.0 km/s, 0.99 ps, 2.4%; branch 1 at q = (3/7, 1/7, 0), ×24, 19 cm⁻¹, 1.3 km/s, 1.2 ps, 2.4%; branch 2 at q = (3/7, 2/7, 1/7), ×48, 23 cm⁻¹, 1.0 km/s, 0.84 ps, 2.2%. The modes nearest Γ also stand for the longer waves that the mesh misses, so their shares, and those of the lowest frequencies, depend on the mesh. The four-phonon rates are sampled at random, so the lifetime and share of a mode that is scattered mostly that way can be far off.", "It would be 13% higher without four-phonon scattering, the same with one isotope of each element, and the same by relaxation times. Tunnelling between modes gives 81% of it, or 0.24 W/(m K), which is left out of the shares of the heat above. Our own correction for the longest sound waves, which phono3py's mesh samples poorly, gives 3% of the conductivity. In grains of 100 nm, whose walls scatter every phonon, it is 0.30 W/(m K), or 100% as much. That includes 0.24 W/(m K) of tunnelling, which was calculated again with the walls' scattering added to the modes' widths. Of the heat in those grains, tunnelling aside, half is carried below 23 cm⁻¹ and nine tenths below 196, and the lowest three branches carry 58%. Tunnelling isn't calculated again for the mean values without four-phonon scattering and with one isotope of each element, but is held at 0.24 W/(m K).", "By the fitted force constants, the lowest optical mode at Γ is 30 cm⁻¹, with 65% of its kinetic energy on Au, 19% on S and 16% on Ag; and the lowest mode of the waves that double the cell, at N, is 23 cm⁻¹, moving the atoms mostly across the wavevector, with 63% of its kinetic energy on Ag and 30% on Au. Under 40 cm⁻¹ the fit can be off by tens of cm⁻¹, and can hide a weak instability. A mode can be low because its atoms are heavy, so these shares needn't show which atom is held most loosely.", "At 600 K its phonons are strongly damped. Heat then also shifts their frequencies, which is left out, and can change the value by a third or more.", "A separate calculation of its harmonic spectrum, by frozen waves, found no imaginary mode at its own wavevectors.", "The remaining notes are on the crystal's structure and ground state.", "Learned potentials relaxed some other structures of this formula and put them higher, and DFT didn't calculate them, so one may still be lower."]}, "run_times": {"this_property": ["Drawing of randomly displaced supercells: 2 s on 4 vCPUs (Intel Xeon).", "r²SCAN single point, 50 runs: from 10 s (96 atoms, 2 k-points) to 2.8 min (120 atoms, 9 k-points) on 16 vCPUs, summing to 29 min.", "r²SCAN DFPT permittivity and Born charges with their ground state (24 atoms, 5×5×5 k-mesh, further k-points of its own for the field's response): 82 s on 16 vCPUs (AMD EPYC).", "phono3py and FourPhonon, phonon Boltzmann transport with three-phonon scattering and randomly sampled four-phonon processes, after a fit of force constants to given forces (24 atoms, 343 three-phonon q-points): 1.9 min on 16 vCPUs (Intel Xeon).", "Together these used 8.5 vCPU-hours."]}}